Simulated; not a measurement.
{"formula": "ScCrRh2", "space_group": "P4/mmm", "property": "plasma frequency and Fermi velocity", "method": {"name": "r²SCAN", "program": "The DFT code and BoltzTraP2 26.3.1", "known_error": "In our tests on 28 metals, its plasma frequencies missed the measured ones by 13% in the median and were mostly too high, most of all in the magnets Fe and FeSn, at 1.7 and 2.6 times the measured."}, "notes": ["BoltzTraP2 interpolated the bands from 1063 irreducible k-points. The sums over the Fermi surface are at 300 K, without spin–orbit coupling. The plasma frequency is Drude's, unscreened. All electrons are taken to have one mean free path λ, which isn't calculated. Correlations that make electrons heavier are left out.", "These are the figures of the magnetic order that is given, and can change much with that order.", "The remaining notes are on the crystal's structure and ground state.", "r²SCAN puts the magnetic metals Cr, Fe and Co too low in energy beside many of their compounds, so one that has been made can seem unstable, most of all where that element is among its competing phases.", "r²SCAN can give a metal moments that are too large, or that the real one lacks, and can choose the wrong order."], "values": {"plasma_frequency_eV": 3.82, "rms_fermi_velocity_1e5_m_per_s": 3.58, "resistivity_times_mean_free_path_1e-16_ohm_m2": 13.2, "lowest_plasma_frequency_eV": 3.4, "highest_plasma_frequency_eV": 4.01, "resistivity_times_mean_free_path_along_best_axis_1e-16_ohm_m2": 12.2, "resistivity_times_mean_free_path_along_worst_axis_1e-16_ohm_m2": 15.7}, "structure": {"cell": {"a": 4.358, "c": 3.197}, "sites": [["Sc", "1a", 0, 0, 0], ["Cr", "1c", 0.5, 0.5, 0], ["Rh", "2e", 0, 0.5, 0.5]], "relaxed_in": "r²SCAN", "starting_structure": "a calculated one from the Alexandria database"}, "ground_state": {"method": "r²SCAN", "program": "dft", "energy_above_hull_meV_per_atom": 25, "magnetic_order": "antiferromagnetic"}, "notes_on_the_results": {"notes": ["The plasma frequency is 4.01 eV in the ab plane and 3.40 along c, with a root mean square of 3.82. On their own k-mesh, these sums have 0.66 states per eV and atom at the Fermi level.", "The resistivity times λ is 12.2 × 10⁻¹⁶ Ω m² in the ab plane and 15.7 along c, with a harmonic mean of 13.2."]}, "run_times": {"this_property": ["r²SCAN single point with band energies, 8 runs (8 atoms, 1,944 k-points, spin-polarised): from 24 s (bands at 75 k-points) to 62 s (bands at 163 k-points) on 16 vCPUs (Intel Xeon), summing to 5.5 min.", "BoltzTraP2, band interpolation and Boltzmann transport, 4 runs (8 atoms, 18 bands): from 7 s (163 irreducible k-points) to 16 s (1,063 irreducible k-points) on 4 vCPUs (Intel Xeon), summing to 43 s.", "Together these used 91 vCPU-minutes."]}}